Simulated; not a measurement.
{"formula": "CsAsP2O8", "space_group": "R-3", "property": "relaxed structure and formation energy", "method": {"name": "r²SCAN", "program": "dft", "known_error": "On oxides and halides in our tests, it missed measured formation enthalpies by 0.07 eV per atom and volumes by 1% on average. Its competing phases and elements may have used any of our builds. Put on one zero, their energies agreed within 0.13 meV per atom in nine of ten, but about one magnetic run in fifty ended in another state."}, "notes": ["A learned potential took the relaxation's first steps, and DFT finished it. No distortion of lower symmetry was looked for, except any that an order of spins or orbitals brings, so the crystal may be unstable against one.", "The hull is built from a list of measured and predicted phases of these elements, in the same method. Most of those were relaxed by a learned potential and then loosely by DFT, which in a few left the potential's cell as it was.", "A label such as O1 counts that element's sites, in the structure's order.", "The gap in r²SCAN is typically 20 to 30% too narrow, by our tests."], "caution": "Some of these results are doubtful; see the notes after them.", "structure": {"cell": {"a": 4.66, "c": 27.909}, "sites": [["Cs", "3a", 0, 0, 0], ["As", "3b", 0, 0, 0.5], ["P", "6c", 0, 0, 0.2251], ["O", "6c", 0, 0, 0.2781], ["O", "18f", 0.0011, 0.3768, 0.8717]], "relaxed_in": "r²SCAN", "before_relaxation": {"source": "a calculated one from the Alexandria database", "space_group": "R-3", "cell": {"a": 4.739, "c": 28.158}, "sites": [["Cs", "3a", 0, 0, 0], ["As", "3b", 0, 0, 0.5], ["P", "6c", 0, 0, 0.2254], ["O", "6c", 0, 0, 0.2784], ["O", "18f", 0.0022, 0.3796, 0.8723]]}}, "values": {"formation_energy_eV_per_atom": -2.06, "energy_above_hull_meV_per_atom": 0, "cohesive_energy_eV_per_atom": 4.81, "band_gap_eV": 4.24, "gap_is_direct": false, "least_direct_gap_eV": 4.36, "density_g_per_cm3": 3.78, "volume_Å3_per_atom": 14.58, "magnetic_order": "none", "dimensions_of_bonding": 3, "is_polar": false, "nearest_neighbours_Å": {"P–O": 1.48, "As–O": 1.82, "Cs–O": 3.1}, "neighbours": {"Cs": "6 O at 3.10 Å [CsO₆ octahedron, angles 83 to 97°; 6 more O at 3.99 Å]", "As": "6 O at 1.82 Å [AsO₆ octahedron]", "P": "4 O (1 at 1.48 and 3 at 1.56 Å)", "O1": "1 P at 1.48 Å and 3 Cs at 3.10 Å", "O2": "1 P at 1.56 Å and 1 As at 1.82 Å (P–O–As 137°)"}, "lowest_mixture_of_other_formulas": [{"formula": "AsPO5", "space_group": "P2_12_12_1", "share_of_atoms": 0.583, "formation_energy_eV_per_atom": -1.743, "structure_is_from": "the Materials Project"}, {"formula": "CsPO3", "space_group": "P2_1/c", "share_of_atoms": 0.417, "formation_energy_eV_per_atom": -2.452, "structure_is_from": "the Materials Project"}], "energy_above_that_mixture_meV_per_atom": -21}, "notes_on_the_results": {"notes": ["Through its 6 O, As shares corners with 6 P. Through its 4 O, P shares corners with 3 As. That count leaves out Cs.", "The formation energy is relative to bcc Cs, black As (not its usual form), black P (measured enthalpies usually start from red P or else from white P, which lies higher) and O₂ molecules.", "Another structure of this formula, one from OQMD in space group P-3, lies 2 meV per atom below the crystal, which counts as a tie, and has nearly the same volume.", "No moments survive from a start with parallel spins.", "The band gap is indirect, from the zone-boundary point k = (0, 0, 1.5) to Γ. The least direct gap lies at a point near k = (0, 0.02, 0.6). Here k is in the reciprocal axes of the conventional cell."]}, "run_times": {"relaxation_and_ground_state": ["The learned potential PET-MAD, first guess at the structure, which DFT may not use (12 atoms): 8 s on 4 vCPUs (AMD EPYC).", "r²SCAN single point, 2 runs (12 atoms): 15 s (50 k-points, spin-polarised) and 16 s (256 k-points) on 4 vCPUs (Intel Xeon).", "r²SCAN relaxation (12 atoms, 50 k-points, 6 steps): 14 s on 4 vCPUs (Intel Xeon).", "r²SCAN single point with band energies, 4 runs (12 atoms, 50 k-points): from 7 s (bands at 8 k-points) to 18 s (bands at 68 k-points) on 4 vCPUs (Intel Xeon), summing to 44 s.", "Together these used 6.5 vCPU-minutes."]}}